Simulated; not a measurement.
{"formula": "C8H8N2S", "space_group": "P-1", "property": "refractive index and optical absorption", "method": {"name": "r²SCAN+rVV10 by independent particles, moved to HSE06's gap, without excitons, local fields, phonons or spin–orbit coupling", "program": "dft", "known_error": "In our tests on three crystals of molecules or rare-gas atoms the refractive index was 6 to 9% too high, partly because their relaxed cells are denser than the measured ones."}, "notes": ["Local fields, which are strong in a molecule or a molecular ion, would lower the index most along its bonds, and can halve the birefringence.", "The onsets rest on HSE06's gap, which is too narrow in such crystals, and leave out excitons, which lower a real edge and so take back much of that error, or reverse it. In our two tests, that gap lay 0.3 and 0.4 eV above the measured edge of absorption.", "Coordinates of k are in the reciprocal axes of the conventional cell.", "The remaining notes are on the crystal's structure and ground state.", "In a crystal of molecules, the gap in r²SCAN+rVV10 was typically 35 to 45% narrower than by G₀W₀ in our tests."], "values": {"refractive_index_at_long_wavelengths": 1.92, "electronic_permittivity": 3.68, "refractive_index_at_589_nm": 2.03, "refractive_index_at_589_nm_by_polarisation": {"at 29° from b": 1.6, "at 47° from a": 1.99, "at 43° from c": 2.43}, "birefringence_at_long_wavelengths": 0.666, "birefringence_at_589_nm": 0.831, "abbe_number": 8.3, "onset_of_direct_absorption_at_1_per_μm_eV": 3.01, "onset_above_band_gap_eV": 0.06, "onset_of_direct_absorption_at_10_per_μm_eV": 3.08, "direct_absorption_at_589_nm_per_μm": 0, "efficiency_of_an_ideal_solar_cell_0.5_μm_thick_by_direct_absorption_percent": 4.4}, "structure": {"cell": {"a": 6.677, "b": 7.496, "c": 7.931, "alpha": 72.67, "beta": 80.84, "gamma": 90.18}, "sites": [["C", "2i", 0.0265, 0.3527, 0.2244], ["C", "2i", 0.0439, 0.6981, 0.5783], ["C", "2i", 0.0832, 0.1935, 0.5435], ["C", "2i", 0.1578, 0.8052, 0.2198], ["C", "2i", 0.2454, 0.8435, 0.0415], ["C", "2i", 0.2829, 0.6958, 0.3403], ["C", "2i", 0.2867, 0.1403, 0.4714], ["C", "2i", 0.4631, 0.6527, 0.251], ["H", "2i", 0.0438, 0.2268, 0.1816], ["H", "2i", 0.0837, 0.5614, 0.8456], ["H", "2i", 0.1748, 0.4287, 0.1854], ["H", "2i", 0.1884, 0.9279, 0.9242], ["H", "2i", 0.2779, 0.0718, 0.3687], ["H", "2i", 0.3516, 0.047, 0.5804], ["H", "2i", 0.3903, 0.2642, 0.4087], ["H", "2i", 0.416, 0.4285, 0.6931], ["N", "2i", 0.0262, 0.1403, 0.7178], ["N", "2i", 0.2219, 0.6443, 0.5212], ["S", "2i", 0.4729, 0.7447, 0.0264]], "relaxed_in": "r²SCAN+rVV10", "starting_structure": "a measured one from the Crystallography Open Database"}, "ground_state": {"method": "r²SCAN+rVV10", "program": "dft", "energy_above_hull_meV_per_atom": 224, "magnetic_order": "none"}, "notes_on_the_results": {"notes": ["Every transition is moved up by 0.67 eV, which makes the least direct gap 3.01 eV, as in HSE06. The band gap in HSE06 is 2.95 eV, and without phonons nothing is absorbed between the two.", "The transition across r²SCAN+rVV10's least direct gap, at the zone-boundary point k = (0.5, −0.5, 0), is weak: its Kane energy 2|p|²/m is 0.81 eV, as a mean over polarisations. The first transition at that point whose mean Kane energy is 1 eV or more lies 0.83 eV higher. But absorption is strong just above that gap, so the transition across the least direct gap doesn't describe the edge.", "Some polarisation reaches 1 per μm at 3.01 eV, and at 3.18 eV all of them do, a spread of 0.17 eV. The first polarisation lies at 30° from c and the last at 20° from a, 79° apart.", "Up to 10 eV, the mean ε₂, smoothed by 0.1 eV, has 6 peaks, of which the lowest in energy and the most prominent are 2.1 at 3.2 eV, 6.3 at 4.0 eV, 4.3 at 5.7 eV and 2.4 at 6.5 eV.", "Sunlight (AM1.5G) offers 2.1 mA/cm² above the band gap of 2.95 eV, of which a film 500 nm thick on a mirror, with no reflection at its front, absorbs 1.8 by direct transitions. With only the radiative loss of a perfect absorber with that gap, a film's efficiency would be 4.4%.", "The remaining notes are on the crystal's structure and ground state.", "Its volume ends 8% smaller than in the measured structure from which it began. The calculation leaves out thermal and zero-point expansion."]}, "run_times": {"this_property": ["HSE06 single point with band energies (38 atoms, 30 k-points, bands at 6 k-points): 27 s on 16 vCPUs (Intel Xeon).", "r²SCAN+rVV10 single point with independent-particle optics (38 atoms, 48 k-points, 148 bands, k·p interpolation between the k-points): 18 s on 16 vCPUs (AMD EPYC).", "r²SCAN+rVV10 single point with independent-particle optics (38 atoms, 48 k-points, 1 k-point for the optics, 50 empty bands): 21 s on 16 vCPUs (Intel Xeon).", "Together these used 18 vCPU-minutes."]}}